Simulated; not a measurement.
{"formula": "Sc2SeS2", "space_group": "Immm", "property": "core-level shift in X-ray photoemission", "of": {"line": "Se 3d", "reference": "2H-NbSe₂, in space group 194"}, "method": {"name": "r²SCAN without spin–orbit coupling, with a core electron taken out of one atom in a supercell of 40 atoms, and the valence electrons relaxed (ΔSCF). Our own script subtracts the reference crystal's result", "program": "VASP 6.6.1, with our DFT code and pydefect 0.10.1 for a charged supercell's images", "known_error": "In our tests on 31 lines of mostly covalent crystals with a gap and no oxygen or halogen, it missed the measured shifts by 0.3 eV on average, usually too high, and by about 0.9 in diamond, AlN and ZnS, while in ionic oxides most shifts were about 1 eV too high."}, "notes": ["The hole leaves the supercell charged. The screening part includes a correction of +0.27 eV for its periodic images, with the electrons' permittivity of 7.1 to 8.4 that our DFT code gives in r²SCAN.", "Counted from the valence band's top, as the known error's measurements of such crystals are too, a shift tells as much of that top as of the atom's charge. Counted from the Fermi level, as most spectra are, the line would lie higher by up to that top's real distance from the conduction band. The top is r²SCAN's, whose error differs between kinds of state, so a small shift between two crystals with unlike tops may be the functional's.", "A positive shift is a higher binding energy than the reference's. The initial-state part is from the level's depth in the ground state, and the screening part is positive where the hole is screened less well than in the reference. Satellites, vibrations and surfaces are left out.", "The level's depth is from the crystal's own cell, and the screening part from two runs of the supercell with the same settings, with the hole and without. There the hole's atom is a species of its own, and the others may have softer PAW files.", "The reference was calculated at its measured structure.", "The remaining notes are on the crystal's structure and ground state.", "The gap in r²SCAN is typically 20 to 30% too narrow, by our tests."], "structure": {"cell": {"a": 3.765, "b": 5.112, "c": 11.86}, "sites": [["Sc", "4i", 0, 0, 0.1631], ["Se", "2b", 0, 0.5, 0.5], ["S", "4j", 0.5, 0, 0.3098]], "relaxed_in": "r²SCAN", "starting_structure": "a calculated one, made by putting other elements into a structure from the Materials Project or the Crystallography Open Database and relaxing it with the learned potential PET-OMat"}, "values": {"binding_energy_from_the_valence_band_top_eV": 52.65, "binding_energy_shift_eV": -0.45, "initial_state_part_eV": -1.12, "screening_part_eV": 0.67, "counted_from": "the valence band's top", "reference_counted_from": "the Fermi level"}, "ground_state": {"method": "r²SCAN", "program": "our DFT code", "energy_above_hull_meV_per_atom": 13, "magnetic_order": "none"}, "run_times": {"this_property": ["Our DFT code, r²SCAN DFPT permittivity and Born charges with their ground state (5 atoms, 200 k-points, further k-points of its own for the field's response): 11 s on 16 vCPUs (AMD EPYC).", "pydefect, image-charge correction: 2 s on 4 vCPUs (Intel Xeon).", "Its runs, timed or not, include those on its reference."]}}